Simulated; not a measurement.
{"step": "Hf(NH3)F2* → Hf(NH3)F* + F*", "face": "HfN(100)", "about": "Part of a network of reactions for the thermal atomic layer deposition of HfN on itself. The slab was cut from the crystal at rev-vdW-DF2's lattice (a = 4.529 Å), and is 6.9 Å thick, with its lowest 50% of atoms held and Hf and N outermost. In rev-vdW-DF2 it had the lowest surface energy of 6 endings with the film's own formula, of 6 low-index faces that aren't polar, each in its smallest cell. In rev-vdW-DF2's tests of this slab with Cl, CO and an adatom, a finer k-mesh than the energies' moved an energy of adsorption by up to 0.02 eV (1.1%), a wider cell (where the site was the same) by 0.01 eV (0.6%), and more held layers by 0.07 eV (3.0%), where the percentages are of those energies' mean size. Its low work function can bring the program's warning of density in the vacuum, but 7.5 Å more vacuum moved the energies of NH₃, NH₂ and Br by at most 0.001 eV (0.1% of their binding). Vibrations are taken on a rigid slab, so by the reduced mass the stretch of a bond to one of its N, other than H's, can be a quarter or more too low.", "method": "Plane-wave PAW DFT in our DFT code. rev-vdW-DF2 made the structures and vibrations, from starts that learned potentials proposed, and r²SCAN+rVV10, optB88-vdW and RPBE are single points on those structures. optB88-vdW is close kin to rev-vdW-DF2, so their agreement shows little, and RPBE has no dispersion, so it binds large fragments too weakly. A star marks what is adsorbed. Each fragment is alone in its cell on a clean face, where a film that grows is crowded and rough. Energies are electronic, with no zero-point energy unless they say so. The slab is Hf40N40, with its lowest 40 atoms held, in a cell of 1.03 nm² by 25 Å, with a dipole correction. Its k-mesh is 2×2 shifted for structures and 3×3 for energies, which are extrapolated from a Gaussian smearing of 0.2 eV. Each energy had a search for lower electronic states. rev-vdW-DF2's also tested for a magnet, and the other methods have spin only where it found one. Wavenumbers are with the slab held still, so by the reduced mass the stretch of a bond to one of its atoms is too low, by up to about half where that atom is much the lighter. Reactants and products are each at their lowest found, and apart, from runs that aren't among those timed here. Atoms count as bonded within 1.22 times the sum of their covalent radii plus 0.1 Å, and hollows of different stacking aren't told apart.", "search": "The learned potential PET-MAD began 18 scans and 40 guesses with the bonds half made, and refined the lowest, which it also tried at 24 other places. Another learned potential climbed from 32 copies of the lowest tops. DFT tried 1 of the lowest paths, and a lower one may exist. Moves between sites and conformers are taken to be faster than the step. One calculator jumped between all these structures, which is the likely cause of any warning on its trajectory's energy.", "known_errors": ["Against 15 barriers of small molecules on Ru, Rh, Ir and NiAl, derived from measurements (three are those of functionals that match molecular beams, one of them RPBE), the mean absolute error was 0.41 eV (46% of the mean size) in rev-vdW-DF2, 0.50 (55%) in r²SCAN+rVV10, 0.35 (39%) in optB88-vdW and 0.16 (18%) in RPBE. On average rev-vdW-DF2 put the 7 from the gas 0.56 eV (77%) too low, the 5 splittings on the surface 0.29 eV (31%) too low and the 3 recombinations 0.28 eV (22%) too high. In rev-vdW-DF2, 29 differences between them of over 0.2 eV (0.87 on average) were 58% off, and 86% had the right sign. So rev-vdW-DF2 missed our pass mark (0.2 eV and 25%, with differences under 50% off and 85% right in sign). RPBE met it. Trends between faces are barely tested. No measured case had a halogen, a precursor or a large ligand, or was on Mo or a silicide.", "In all 26 whole reactions that were checked against tabulated enthalpies (of metal halides, carbonyls and RuO₄), all four methods put the way from the gaseous precursor to the film too far uphill, by a mean 1.6 to 1.9 eV a molecule (47% to 57% of the mean size). Their spread doesn't show this error, and how it's shared among the steps is unknown.", "A random 162 steps were searched again on PET-MAD alone, about three times as hard and from another seed. In rev-vdW-DF2 its top was over 0.1 eV lower (about 14% of a typical barrier) in 24, and that much higher in 11. Only 10 of the lower ones were converged saddles that lead to the products, and those were at most 0.5 eV lower.", "As a test of the program alone, VASP made r²SCAN+rVV10 single points on the same structures for 1099 steps of smaller fragments without spin. Its barriers differed from our DFT code's by a mean 0.004 eV (0.6% of their mean size), and by at most 0.03."], "outcome": "The top is a saddle that was converged on DFT's forces, with a negative curvature along its mode. DFT relaxations from its two sides gave the structures before and after it. Those could stop at 0.05 eV/Å, so either may be a shelf and no true minimum.", "top_above_the_reactants_eV": {"rev-vdW-DF2": 1.29, "r²SCAN+rVV10": 1.32, "optB88-vdW": 1.27, "RPBE": 1.35, "range": "0.08 eV, 6% of their mean size (0.05 eV without RPBE)"}, "reaction_energy_eV": {"rev-vdW-DF2": 0.96, "r²SCAN+rVV10": 0.95, "optB88-vdW": 0.92, "RPBE": 0.84, "range": "0.12 eV, 13% of their mean size (0.04 eV without RPBE)", "signs": "agree"}, "rates": {"about": "By transition-state theory, at kT/h over the highest in free energy of the top and the two sides, with no tunnelling, diffusion or count of equivalent paths. Where two fragments meet, a constant is per site, and is to be multiplied by both coverages. The adsorbate's atoms vibrate harmonically on a rigid slab, with imaginary modes and those under 50 cm⁻¹ raised to that, which understates the entropy of what is loosely bound.", "°C": [200, 300, 400], "forward": {"rev-vdW-DF2_zero_point_change_to_the_top_eV": -0.01, "rev-vdW-DF2_prefactor_over_the_top_at_300_°C_per_s": "2.9e+11", "log10_rate_constant_per_s": {"rev-vdW-DF2": [-2.2, 0.2, 1.8], "r²SCAN+rVV10": [-2.5, -0.1, 1.6], "optB88-vdW": [-1.9, 0.4, 2.0], "RPBE": [-2.8, -0.4, 1.4], "range": [0.9, 0.8, 0.6], "range_without_RPBE": [0.6, 0.5, 0.4]}}, "backward": {"rev-vdW-DF2_zero_point_change_to_the_top_eV": 0.02, "rev-vdW-DF2_prefactor_over_the_top_at_300_°C_per_s": "2.9e+11", "log10_rate_constant_per_s": {"rev-vdW-DF2": [7.8, 8.4, 8.9], "r²SCAN+rVV10": [7.4, 8.1, 8.5], "optB88-vdW": [7.7, 8.3, 8.8], "RPBE": [5.8, 6.8, 7.5], "range": [2.0, 1.6, 1.4], "range_without_RPBE": [0.4, 0.3, 0.4]}}}, "in_rev-vdW-DF2": {"apart": {"Hf(NH3)F2*": "Hf to 4 Hf and 1 N; F to 1 Hf (×2)", "Hf(NH3)F*": "Hf to 4 Hf and 1 N; F to 1 Hf", "F*": "F to 1 Hf"}, "along_the_path": {"before": {"eV_against_the_top_on_the_structures_mesh": -1.28, "parting_Hf1–F2_Å": 2.06, "bonded": "Hf to 4 Hf and 1 N; F to 1 Hf (×2)"}, "top": {"eV_against_the_top_on_the_structures_mesh": 0.0, "parting_Hf1–F2_Å": 3.58, "bonded": "Hf to 4 Hf and 1 N; F to 2 Hf; F to 1 Hf"}, "after": {"eV_against_the_top_on_the_structures_mesh": -0.51, "parting_Hf1–F2_Å": 4.64, "bonded": "Hf to 4 Hf and 1 N; F to 1 Hf (×2)"}}, "at_the_top": {"bonds_to_the_slab_Å": {"Hf1–N(s)": [2.11], "Hf1–Hf(s)": [3.09, 3.11, 3.15, 3.17], "F2–Hf(s)": [2.3, 2.52], "F3–Hf(s)": [2.23]}, "own_bonds_Å": {"Hf1–F3": 2.03, "Hf1–N4": 2.29, "N4–H5": 1.06, "N4–H6": 1.03, "N4–H7": 1.03}, "bader_charge_e": -0.57, "bader_charges_e": {"Hf1": 1.02, "F2": -0.82, "F3": -0.78, "N4": -1.2, "H5": 0.49, "H6": 0.36, "H7": 0.36}, "work_function_eV": {"clean": 2.87, "with_it": 2.3}, "d_band_centre_of_the_bonded_atoms_when_clean_eV": 1.44, "largest_move_of_a_slab_atom_Å": 0.19, "wavenumbers_cm-1": "63i 54 84 88 147 149 192 236 266 271 292 358 452 517 642 1227 1549 1600 2877 3333 3408", "structure_Å": "Hf1 0.00 0.00 2.08; F2 -3.50 0.69 1.84; F3 1.84 -0.87 2.16; N4 -1.57 0.49 3.68; H5 -2.47 0.52 3.12; H6 -1.68 -0.20 4.43; H7 -1.45 1.41 4.11; Hf(s) 0.94 2.16 -0.02; Hf(s) 2.05 -0.94 -0.06; Hf(s) -2.15 1.10 0.03; Hf(s) -1.09 -1.97 -0.04; N(s) -0.03 0.08 -0.03; Hf(s) -5.05 0.12 -0.07"}}, "run_times": ["a search for a fragment's poses with the learned potential PET-MAD (87 atoms): 332 s on 16 vCPUs (AMD EPYC).", "a search for a step's saddles with the learned potential PET-MAD (87 atoms): 764 s on 16 vCPUs (AMD EPYC).", "rev-vdW-DF2 search for a saddle and its ends in our DFT code, with the learned potential PET-MAD choosing the steps (87 atoms): 1,503 s on 16 vCPUs (Intel Xeon).", "rev-vdW-DF2 relaxation of a slab in our DFT code (80 atoms): 41 s on 16 vCPUs (AMD EPYC).", "rev-vdW-DF2 single point on a slab in our DFT code, with a search for lower electronic states, 3 runs (80 to 87 atoms): 50 to 641 s each on 16 vCPUs (AMD EPYC, Intel Xeon).", "r²SCAN+rVV10 single point on a slab in our DFT code, with a search for lower electronic states, 2 runs (80 to 87 atoms): 185 to 383 s each on 16 vCPUs (AMD EPYC, Intel Xeon).", "optB88-vdW single point on a slab in our DFT code, with a search for lower electronic states, 2 runs (80 to 87 atoms): 68 to 236 s each on 16 vCPUs (AMD EPYC, Intel Xeon).", "RPBE single point on a slab in our DFT code, with a search for lower electronic states, 2 runs (80 to 87 atoms): 60 to 74 s each on 16 vCPUs (AMD EPYC).", "searches for saddles and their ends with a learned potential, and not DFT (87 atoms): 15 s on one shared H100.", "rev-vdW-DF2 force constants of an adsorbate by finite differences in our DFT code, 2 runs (87 atoms): 630 to 714 s each on 16 vCPUs (Intel Xeon)."]}